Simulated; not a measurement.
{"formula": "Ta2C", "space_group": "P-31m", "property": "plasma frequency and Fermi velocity", "method": {"name": "r²SCAN", "program": "The DFT code and BoltzTraP2 26.3.1", "known_error": "In our tests on 28 metals, its plasma frequencies missed the measured ones by 13% in the median and were mostly too high, most of all in the magnets Fe and FeSn, at 1.7 and 2.6 times the measured."}, "notes": ["BoltzTraP2 interpolated the bands from 4008 irreducible k-points. The sums over the Fermi surface are at 300 K, without spin–orbit coupling. The plasma frequency is Drude's, unscreened. All electrons are taken to have one mean free path λ, which isn't calculated. Correlations that make electrons heavier are left out."], "structure": {"cell": {"a": 5.405, "c": 4.906}, "sites": [["Ta", "6k", 0.338, 0, 0.2472], ["C", "1a", 0, 0, 0], ["C", "2d", "1/3", "2/3", 0.5]], "relaxed_in": "r²SCAN", "starting_structure": "a calculated one from the Alexandria database"}, "values": {"plasma_frequency_eV": 3.49, "rms_fermi_velocity_1e5_m_per_s": 4.42, "resistivity_times_mean_free_path_1e-16_ohm_m2": 19.0, "lowest_plasma_frequency_eV": 3.22, "highest_plasma_frequency_eV": 3.97, "resistivity_times_mean_free_path_along_best_axis_1e-16_ohm_m2": 14.7, "resistivity_times_mean_free_path_along_worst_axis_1e-16_ohm_m2": 22.2}, "ground_state": {"method": "r²SCAN", "program": "dft", "energy_above_hull_meV_per_atom": 61, "magnetic_order": "none"}, "notes_on_the_results": {"notes": ["The plasma frequency is 3.22 eV in the ab plane and 3.97 along c, with a root mean square of 3.49. On their own k-mesh, these sums have 0.33 states per eV and atom at the Fermi level.", "The resistivity times λ is 22.2 × 10⁻¹⁶ Ω m² in the ab plane and 14.7 along c, with a harmonic mean of 19.0.", "The remaining notes are on the crystal's structure and ground state.", "The crystal lies 61 meV per atom above another structure of this formula, a measured one (COD 8101059) in space group P-3m1."]}, "run_times": {"this_property": ["r²SCAN single point with band energies (9 atoms, 8×8×8 k-mesh, bands at 95 k-points): 13 s on 4 vCPUs (AMD EPYC).", "r²SCAN single point with band energies, 9 runs (9 atoms, 8×8×8 k-mesh): from 7 s (bands at 224 k-points) to 26 s (bands at 2,004 k-points) on 16 vCPUs (AMD EPYC), summing to 2.2 min.", "BoltzTraP2, band interpolation and Boltzmann transport, 4 runs (9 atoms, 4 bands): from 3 s (95 irreducible k-points) to 18 s (1,478 irreducible k-points) on 4 vCPUs (AMD EPYC), summing to 31 s.", "BoltzTraP2, band interpolation and Boltzmann transport (9 atoms, 4 bands, 4,008 irreducible k-points): 78 s on 32 vCPUs (AMD EPYC).", "Together these used 80 vCPU-minutes."]}}